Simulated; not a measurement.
{"formula": "LiInNpCl6", "space_group": "P-31c", "property": "relaxed structure and formation energy", "method": {"name": "r²SCAN+rVV10", "program": "dft", "known_error": "On compounds of Pa to Cm in our tests, with or without rVV10, it missed over 50 measured formation enthalpies by 0.07 to 0.08 eV per atom and 147 volumes by 2.2% on average."}, "notes": ["A learned potential took the relaxation's first steps, and DFT finished it. No distortion of lower symmetry was looked for, except any that an order of spins or orbitals brings, so the crystal may be unstable against one.", "The values with spin–orbit coupling rest on a further run, with no atom moved and the spins started along c. All the others leave it out. With Pa to Cm we haven't tested the coupling's effect on the formation energy against measurement, and it can differ much between functionals and between programs.", "The hull is built from a list of measured and predicted phases of these elements, in the same method. Most of those were relaxed by a learned potential and then loosely by DFT, which in a few left the potential's cell as it was.", "In our tests the cohesive energies of Th to Cm missed by up to 1 eV per atom.", "The formation energy is relative to bcc Li, fcc In, α-Np and Cl₂ molecules.", "Our list of phases has no other structure of this formula, so none was compared.", "A partly filled 5f shell has several states in r²SCAN, and a calculation can end in one that is up to 0.1 eV per atom above the lowest, with another gap and another ranking of the magnetic orders.", "The moments on neptunium are the spins alone, without the orbital moment, which opposes the spin and is usually as large or larger. The real moments on neptunium, and their order, may be quite different, or they may vanish.", "Neptunium has no stable isotope, so this crystal is radioactive.", "r²SCAN+rVV10 can choose the wrong magnetic order, or give one to a crystal that really has none."], "caution": "Some of these results are doubtful; see the notes after them.", "values": {"formation_energy_eV_per_atom": -1.916, "energy_above_hull_meV_per_atom": 121, "cohesive_energy_eV_per_atom": 3.81, "band_gap_eV": 1.13, "gap_is_direct": false, "least_direct_gap_eV": 1.18, "density_g_per_cm3": 3.64, "volume_Å3_per_atom": 28.95, "magnetic_order": "ferromagnetic", "kind_of_order_is_decided_in_this_method": false, "net_moment_μB_per_formula_unit": 3.0, "formation_energy_with_spin_orbit_eV_per_atom": -1.911, "band_gap_with_spin_orbit_eV": 1.08, "dimensions_of_bonding": 3, "is_polar": false, "nearest_neighbours_Å": {"Li–Cl": 2.57, "Np–Cl": 2.61, "In–Cl": 3.09}, "neighbours": {"Li": "6 Cl at 2.57 Å [LiCl₆ octahedron, angles 85 to 96°]", "In": "6 Cl at 3.09 Å [InCl₆ octahedron, angles 87 to 93°]", "Np": "6 Cl at 2.61 Å [NpCl₆ octahedron, angles 83 to 96°]", "Cl": "1 Li at 2.57 Å, 1 Np at 2.61 Å and 1 In at 3.09 Å"}, "shortest_distances_of_other_pairs_Å": {"Li–Np": 3.86}, "lowest_mixture_of_other_formulas": [{"formula": "NpCl3", "space_group": "P6_3/m", "share_of_atoms": 0.444, "formation_energy_eV_per_atom": -2.533, "structure_is_from": "the Materials Project"}, {"formula": "LiCl", "space_group": "Fm-3m", "share_of_atoms": 0.222, "formation_energy_eV_per_atom": -2.126, "structure_is_from": "the Materials Project"}, {"formula": "InCl3", "space_group": "C2/m", "share_of_atoms": 0.185, "formation_energy_eV_per_atom": -1.461, "structure_is_by_analogy": true}, {"formula": "In7Cl9", "space_group": "Pa-3", "share_of_atoms": 0.148, "formation_energy_eV_per_atom": -1.137, "structure_is_from": "the Materials Project"}], "energy_above_that_mixture_meV_per_atom": 121}, "structure": {"cell": {"a": 6.688, "c": 13.453}, "sites": [["Li", "2c", "1/3", "2/3", 0.25], ["In", "2b", 0, 0, 0], ["Np", "2d", "2/3", "1/3", 0.25], ["Cl", "12i", -0.005, 0.3646, 0.6397]], "relaxed_in": "r²SCAN+rVV10", "before_relaxation": {"source": "a calculated one from the Alexandria database", "space_group": "P-31c", "cell": {"a": 6.801, "c": 13.975}, "sites": [["Li", "2c", "1/3", "2/3", 0.25], ["In", "2b", 0, 0, 0], ["Np", "2d", "2/3", "1/3", 0.25], ["Cl", "12i", 0.0002, 0.3663, 0.6438]]}}, "notes_on_the_results": {"notes": ["The lowest orders that were compared lie within 1 meV per magnetic atom of each other, so in this method the crystal would order only below about 10 K, if at all, unless other pairs of spins couple more strongly.", "Through its 6 Cl, Li shares edges with 3 Np, and corners with 6 In. Through its 6 Cl, In shares corners with 6 Li and 6 Np. Through its 6 Cl, Np shares edges with 3 Li, and corners with 6 In.", "The magnetic order is undecided, since the lowest states are too close to rank with confidence.", "The gap depends on the order: in r²SCAN+rVV10 and on the same k-points, another state, with opposed spins and no net moment, has a gap that is 0.05 eV wider.", "The band gap runs from the top of the valence bands at Γ in the minority spin to the bottom of the conduction bands at M in the other. The least direct gap within one spin lies at a point near k = (0.33, 0.33, 0.44). r²SCAN puts the filled 5f levels of neptunium too high and the empty ones too low, so the real gap may be much wider than r²SCAN's, as it was by 1.5 to 2 eV in our tests of three dioxides. Here k is in the reciprocal axes of the conventional cell."]}, "run_times": {"relaxation_and_ground_state": ["The learned potential PET-OMat, first guess at the structure, which DFT may not use (18 atoms): 7 s on 4 vCPUs (AMD EPYC).", "r²SCAN+rVV10 single point, 5 runs (18 atoms): from 30 s (18 k-points, light settings) to 93 s (32 k-points, spin-polarised) on 4 vCPUs (Intel Xeon), summing to 4.9 min.", "r²SCAN+rVV10 single point, 4 runs (36 atoms, spin-polarised, light settings): from 13 s (9 k-points) to 75 s (16 k-points) on 16 vCPUs, summing to 2.6 min.", "r²SCAN+rVV10 relaxation, 3 runs (18 atoms, spin-polarised): from 29 s (75 k-points, 2 steps) to 2.3 min (32 k-points, 11 steps) on 16 vCPUs, summing to 4.0 min.", "r²SCAN+rVV10 single point with band energies, 3 runs (18 atoms, spin-polarised): from 18 s (18 k-points, bands at 12 k-points) to 45 s (75 k-points, bands at 17 k-points) on 16 vCPUs (AMD EPYC), summing to 87 s.", "r²SCAN+rVV10+SOC single point with band energies (18 atoms, 18 k-points, bands at 12 k-points): 84 s on 16 vCPUs (AMD EPYC).", "Together these used 2.8 vCPU-hours."]}}